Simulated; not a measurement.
{"formula": "B4C", "space_group": "Cm", "property": "the gap's shift by zero-point motion and by warming, and its slope", "method": {"name": "the gap with temperature, starting from the crystal as relaxed in r²SCAN", "program": "VASP 6.6.1; our DFT code; the learned potential PET-OMAD; the learned potential PET-MAD", "settings": {"functional": "r2SCAN"}, "run_in": "r²SCAN", "by_quantity": ["band gap: r²SCAN's gap plus its shift to 300 K, by r²SCAN's harmonic phonons, and in part a learned potential's expansion of a structure that it relaxed and DFT didn't", "slope of the gap with temperature, zero-point shift of the gap: r²SCAN's harmonic phonons, and in part a learned potential's expansion of a structure that it relaxed and DFT didn't"], "in_general": "Second-order perturbation theory (Allen, Heine and Cardona, non-adiabatic) shifts the ground state's band edges by PBEsol's or r²SCAN's harmonic phonons, corrected for long polar waves. Thermal expansion comes from a learned potential, which relaxes the crystal itself, and its effect from the ground state's method. Anharmonicity, spin–orbit coupling and excitons are omitted. PBE's zero-point shifts mostly lie within 25% of measured ones (Miglio and others, 2020), and slopes are usually too gentle. A run that names no functional takes r²SCAN where the tool allows that for the crystal, and otherwise PBEsol. In our tests on 15 crystals, r²SCAN's zero-point shifts were 40% over measured ones at the median. PBEsol's shifts are ABINIT's or Quantum ESPRESSO 7.5's, with our own pseudopotentials. r²SCAN's are VASP's, from displaced supercells. Our scripts join the sums and work out α, the expansion, supercells' force constants and, outside ABINIT, the longest waves.", "caveats": ["Real boron carbide has mostly B₁₁C icosahedra and C–B–C chains, and is rhombohedral because the C takes different places in different icosahedra. In this ordered monoclinic model it always takes the same."]}, "structure": {"cell": {"a": 8.753, "b": 5.594, "c": 5.045, "beta": 118.8}, "sites": [["B", "2a", 0, 0, 0], ["B", "2a", 0.1852, 0, 0.6568], ["B", "2a", 0.3834, 0, 0.6312], ["B", "2a", 0.6939, 0, 0.8083], ["B", "4b", 0.0249, 0.1625, 0.324], ["B", "4b", 0.1327, 0.2568, 0.1185], ["B", "4b", 0.2509, 0.2543, 0.5141], ["B", "4b", 0.3566, 0.161, 0.304], ["C", "2a", 0.1965, 0, 0.9944], ["C", "2a", 0.5729, 0, 0.9232], ["C", "2a", 0.8177, 0, 0.701]], "relaxed_in": "r²SCAN", "starting_structure": "a calculated one from the Materials Project"}, "values": {"zero-point_shift_of_the_gap_with_r²SCAN's_phonons_in_meV": -204, "shift_of_the_gap_at_300_K_from_the_static_crystal's_with_r²SCAN's_phonons_in_meV": -228, "change_of_the_gap_with_temperature_near_300_K_with_r²SCAN's_phonons_in_meV/K": -0.207, "change_of_the_gap_with_temperature_near_300_K_at_a_fixed_lattice_with_r²SCAN's_phonons_in_meV/K": -0.215, "zero-point_shift_of_the_gap_at_a_fixed_lattice_with_r²SCAN's_phonons_in_meV": -215, "shift_of_the_gap_at_300_K_at_a_fixed_lattice_with_r²SCAN's_phonons_in_meV": -240, "band_gap_at_300_K_with_r²SCAN's_phonons_in_eV": 2.99, "Fröhlich_coupling_α_of_the_more_strongly_coupled_carrier_with_r²SCAN's_phonons": 0.2}, "notes_on_the_results": {"notes": ["The gap with temperature, by the non-adiabatic theory of Allen, Heine and Cardona in VASP, with r²SCAN's electrons and harmonic phonons in the ground state's own cell. Between the ground state's band edges this calculation has a gap of 3.24 eV.", "At a fixed lattice, zero-point motion moves the valence edge (at the zone-boundary point k = (1, 0, 0)) by +101 meV and the conduction edge (at the zone-boundary point k = (0, 0, 0.5)) by −114, and so the gap by −215. At 300 K these are +112, −128 and −240 meV.", "For comparison, the long-range field of polar phonons alone would bind a hole by 17 meV (α = 0.19, with ⟨√m⟩² = 0.61 electron masses), and an electron by 21 meV (α = 0.24, with ⟨√m⟩² = 1 electron masses). That is Fröhlich's αħω, with ε∞ = 6.8, ε₀ = 7.8 and a mean polar phonon of 90 meV. The Born charges and ε∞ are by perturbation theory in our DFT code, with r²SCAN.", "The phonons' mean energy is 93 meV. The atoms' root mean square displacements along one axis at 0 and 300 K are, in pm: B 5.0 and 5.6; C 4.6 and 5.3.", "The thermal expansion is by the quasi-harmonic approximation to first order, in the learned potential PET-OMAD, on a structure that the potential relaxed and DFT didn't. Put on the ground state's own cell, it changes the volume by +1.40% at 0 K and +1.48% at 300 K, by which temperature it has changed a by +0.42%, b by +0.54% and c by +0.50%. In r²SCAN that moves the gap by +11 and +12 meV, with a slope of +0.008 meV/K near 300 K. A second learned potential, PET-MAD, gives its own expansion, likewise of a structure that it relaxed, by which the gap in r²SCAN moves by +15 and +16 meV, with a slope of +0.009 meV/K. Such potentials' expansions are typically 10 to 20% off measurement, and they often err on which axis expands more.", "In all, the gap lies −204 meV from the static crystal's at 0 K, and −228 meV at 300 K. Near 300 K it changes by −0.207 meV/K: −0.215 by vibrations and +0.008 by expansion. With r²SCAN's static gap of 3.22 eV, that leaves 2.99 eV at 300 K.", "The phonons were calculated in one supercell, of 120 atoms and with one wave vector for its electrons, and interpolated to a mesh of 16×16×16, with a correction for longer polar waves. Halving that mesh moves the shifts at 0 and 300 K by 2 and 2 meV, and the slope by 0.00 meV/K. Another valley lies close to the conduction edge, and may shift differently. The interpolation has the atoms' dipoles but not their quadrupoles, which overstates the piezoelectric coupling to sound, and can steepen the gap's fall by a few hundredths of a meV/K."], "on_the_method": {"caveats": ["A second learned potential, PET-MAD, gives its own expansion, likewise of a structure that it relaxed, by which the gap in r²SCAN moves by +15 and +16 meV, with a slope of +0.009 meV/K. Such potentials' expansions are typically 10 to 20% off measurement, and they often err on which axis expands more."]}}, "run_times": {"this_calculation": ["Our DFT code, r²SCAN single point (15 atoms, 80 k-points): 4 s on 4 vCPUs (Intel Xeon).", "Our DFT code, r²SCAN single point, 7 runs (15 atoms, 392 k-points): 4 to 11 s each on 16 vCPUs (Intel Xeon), summing to 37 s.", "Our DFT code, r²SCAN DFPT permittivity and Born charges with their ground state (15 atoms, 80 k-points, 96-point k-mesh for the field's response in a reduced basis): 98 s on 16 vCPUs (Intel Xeon).", "The learned potential PET-OMAD, relaxation, and quasi-harmonic phonons in supercells (15-atom unit cell): 4.5 min on 4 vCPUs (AMD EPYC).", "Our DFT code, r²SCAN single point with band energies, 10 runs (15 atoms, 80 k-points): from 4 s (bands at 8 k-points) to 32 s (bands at 76 k-points) on 4 vCPUs (Intel Xeon), summing to 2.2 min.", "The learned potential PET-MAD, relaxation, and quasi-harmonic phonons in supercells (15-atom unit cell): 6.2 min on 4 vCPUs (AMD EPYC)."]}}